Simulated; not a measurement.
{"formula": "MgCoRhGa", "space_group": "F-43m", "property": "Bader charges", "method": {"name": "r²SCAN, with Bader's analysis of the density", "program": "our DFT code", "known_error": "In our tests on over 100 crystals, our DFT code's and VASP's mean charges of an element differed by 0.01 e in the median, and by about 0.3 e at most, in perchlorates, where our DFT code's match a calculation with all the electrons."}, "notes": ["A Bader charge is not an oxidation state: in a salt it's usually smaller, and in an alloy it also counts how the atoms share the space.", "Our own script averages the atoms' charges, and gives any maximum of the density on a bond between two like atoms of a non-metal or metalloid to those atoms.", "Electrons between the atoms, as in an electride, count as an atom's unless the density has a maximum there.", "The remaining notes are on the crystal's structure and ground state.", "r²SCAN puts the magnetic metals Cr, Fe and Co too low in energy beside many of their compounds, so one that has been made can seem unstable, most of all where that element is among its competing phases.", "r²SCAN can give a metal moments that are too large, or that the real one lacks, and can choose the wrong order."], "values": {"mean_charges_e": {"Mg": 1.59, "Co": -0.38, "Rh": -1.38, "Ga": 0.17}, "mean_basin_volumes_Å3": {"Mg": 4.9, "Co": 14.7, "Rh": 20.8, "Ga": 13.4}}, "structure": {"cell": {"a": 5.993}, "sites": [["Mg", "4a", 0, 0, 0], ["Co", "4c", 0.25, 0.25, 0.25], ["Rh", "4d", 0.75, 0.75, 0.75], ["Ga", "4b", 0.5, 0.5, 0.5]], "relaxed_in": "r²SCAN", "starting_structure": "a calculated one from the Open Quantum Materials Database"}, "ground_state": {"method": "r²SCAN", "program": "our DFT code", "energy_above_hull_meV_per_atom": 82, "magnetic_order": "antiferromagnetic"}, "run_times": {"this_property": ["Our DFT code, r²SCAN single point with Bader charges (8 atoms, 864 k-points, spin-polarised): 2.0 min on 4 vCPUs (AMD EPYC)."]}}